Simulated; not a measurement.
{"formula": "ScFeIr", "space_group": "Imma", "property": "plasma frequency and Fermi velocity", "method": {"name": "r²SCAN", "program": "The DFT code and BoltzTraP2 26.3.1", "known_error": "In our tests on 28 metals, its plasma frequencies missed the measured ones by 13% in the median and were mostly too high, most of all in the magnets Fe and FeSn, at 1.7 and 2.6 times the measured."}, "notes": ["BoltzTraP2 interpolated the bands from 330 irreducible k-points. The sums over the Fermi surface are at 300 K, without spin–orbit coupling. The plasma frequency is Drude's, unscreened. All electrons are taken to have one mean free path λ, which isn't calculated. Correlations that make electrons heavier are left out.", "These are the figures of the magnetic order that is given, and can change much with that order.", "The remaining notes are on the crystal's structure and ground state.", "r²SCAN puts the magnetic metals Cr, Fe and Co too low in energy beside many of their compounds, so one that has been made can seem unstable, most of all where that element is among its competing phases.", "r²SCAN can give a metal moments that are too large, or that the real one lacks, and can choose the wrong order."], "values": {"plasma_frequency_eV": 4.05, "rms_fermi_velocity_1e5_m_per_s": 4.28, "resistivity_times_mean_free_path_1e-16_ohm_m2": 13.5, "lowest_plasma_frequency_eV": 3.91, "highest_plasma_frequency_eV": 4.28, "resistivity_times_mean_free_path_along_best_axis_1e-16_ohm_m2": 11.3, "resistivity_times_mean_free_path_along_worst_axis_1e-16_ohm_m2": 15.1, "spin_polarisation_of_current_percent": 14}, "structure": {"cell": {"a": 4.904, "b": 5.428, "c": 7.056}, "sites": [["Sc", "4e", 0, 0.25, 0.6241], ["Fe", "4c", 0.25, 0.25, 0.25], ["Ir", "4a", 0, 0, 0]], "relaxed_in": "r²SCAN", "starting_structure": "a calculated one from the Alexandria database"}, "ground_state": {"method": "r²SCAN", "program": "dft", "energy_above_hull_meV_per_atom": 76, "magnetic_order": "ferromagnetic"}, "notes_on_the_results": {"notes": ["The plasma frequency is 4.28 eV along a, 3.93 along b and 3.91 along c, with a root mean square of 4.05.", "The resistivity times λ is 11.3 × 10⁻¹⁶ Ω m² along a, 14.8 along b and 15.1 along c, with a harmonic mean of 13.5.", "The mean plasma frequency is 3.05 eV for the majority spin and 2.66 eV for the minority spin, which add in squares. In these sums the two spins have 0.24 and 0.30 states per eV and atom, with root-mean-square velocities of 4.83 and 3.78 × 10⁵ m/s. With one relaxation time, the current's spin polarisation is 14%, in favour of the majority spin."]}, "run_times": {"this_property": ["r²SCAN single point with band energies, 3 runs (6 atoms, 1,024 k-points, spin-polarised): from 15 s (bands at 140 k-points) to 23 s (bands at 320 k-points) on 16 vCPUs (AMD EPYC), summing to 58 s.", "BoltzTraP2, band interpolation and Boltzmann transport, 2 runs (6 atoms, 13 bands): 7 s (140 irreducible k-points) and 9 s (330 irreducible k-points) on 4 vCPUs (AMD EPYC).", "Together these used 17 vCPU-minutes."]}}